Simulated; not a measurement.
{"formula": "TlMnRuO6", "space_group": "P312", "property": "band gap", "method": {"name": "HSE06, without phonons or spin–orbit coupling", "program": "dft", "known_error": "In our tests on 44 magnetic insulators of 3d metals, HSE06 missed the measured gap, mostly an edge of absorption, by 0.7 eV on average, and was usually too wide."}, "notes": ["Whether the gap is direct is judged in the zone of the magnetic cell, which is twice as large as the crystal's primitive cell and folds its bands.", "Spin–orbit coupling, which is left out, may change this gap.", "The remaining notes are on the crystal's structure and ground state.", "The magnetic orders were compared without spin–orbit coupling, which is strong on Ru, and can change which is lowest.", "r²SCAN can choose the wrong magnetic order, or give one to a crystal that really has none."], "caution": "The crystal's structure or ground state is in some doubt; see the notes after the results.", "values": {"band_gap_eV": 2.0, "gap_type": "indirect", "least_direct_gap_eV": 2.18, "band_gap_with_spin_orbit_eV": null}, "structure": {"cell": {"a": 5.04, "c": 4.729}, "sites": [["Tl", "1a", 0, 0, 0], ["Mn", "1d", "1/3", "2/3", 0.5], ["Ru", "1f", "2/3", "1/3", 0.5], ["O", "6l", 0.0074, 0.3721, 0.2786]], "relaxed_in": "r²SCAN", "starting_structure": "a calculated one from the Alexandria database"}, "ground_state": {"method": "r²SCAN", "program": "dft", "energy_above_hull_meV_per_atom": 0, "band_gap_eV": 0.85, "band_gap_with_spin_orbit_eV": 0.83, "magnetic_order": "antiferromagnetic"}, "notes_on_the_results": {"notes": ["HSE06 with spin–orbit coupling isn't set up here for magnets. The change that the coupling makes in r²SCAN would leave a gap of 1.98 eV, but what it does to this partly filled shell there needn't hold in HSE06.", "The remaining notes are on the crystal's structure and ground state.", "In its magnetic order, a distortion shifts atoms by up to 0.01 Å, which is averaged out in the structure that is given."]}, "run_times": {"this_property": ["HSE06 single point with band energies (18 atoms, 36 k-points, bands at 7 k-points, spin-polarised): 2.0 min on 16 vCPUs (Intel Xeon)."]}}